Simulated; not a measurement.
{"formula": "Sc6GaSn2", "space_group": "P-62m", "property": "orbital make-up of the electronic states", "method": {"name": "r²SCAN, with Löwdin's projections of the states", "program": "our DFT code", "known_error": "In our tests on 61 crystals, our DFT code and VASP agreed within 0.05 eV on a centre and 1 point on a share nine times in ten, but another choice of orbitals often changes a share by 10 to 60% of itself, and typically moves a centre by 0.1 eV, or by 0.3 for an early metal's d and 0.7 for a metal's p."}, "notes": ["Our DFT code projects the states on free atoms' orbitals, made orthogonal by Löwdin's method, and our own script averages over energy, so counts and shares are approximate.", "A shell's centre is the mean energy of the middle 80% of its filled states, over all its element's atoms, and its marks are the means around their 10% and 90% points. Its count includes its share of the bonds, so a formally empty shell has one too.", "Energies are from the Fermi level, and states are counted down to −17 eV. A shell may have gaps between its marks, so its centre is a mean and needn't be a level. Weight in a distant band can pull a mark far out, and the centre too.", "Densities of states are of both spins, and are converged to about 5%, except beside narrow peaks and in dips. Those at the Fermi level are averaged over about 0.1 eV, so beside a steep edge they take in its tail.", "The rest of the states lies in shells that aren't named, such as most elements' outer s, or in no orbital, as between the atoms. Most metals' empty p shells aren't projected on, so their neighbours' counts and shares take in part of that weight.", "The d shell of Sc is wide enough to take in part of the neighbours' states, so its weight in the filled states and at the Fermi level can be too high.", "These states are calculated without spin–orbit coupling, which would split Sn 5p.", "The remaining notes are on the crystal's structure and ground state.", "r²SCAN can give a metal moments that are too large, or that the real one lacks, and can choose the wrong order."], "values": {"filled_shells": {"Sc 3d": {"electrons_per_atom": 1.8, "centre_eV": -1.34, "lower_mark_eV": -4.2, "upper_mark_eV": -0.3}, "Ga 4s": {"electrons_per_atom": 1.2, "centre_eV": -6.54, "lower_mark_eV": -7.0, "upper_mark_eV": -4.7}, "Ga 4p": {"electrons_per_atom": 3.0, "centre_eV": -1.78, "lower_mark_eV": -3.5, "upper_mark_eV": -0.9}, "Sn 5s": {"electrons_per_atom": 1.4, "centre_eV": -7.65, "lower_mark_eV": -8.4, "upper_mark_eV": -5.5}, "Sn 5p": {"electrons_per_atom": 3.5, "centre_eV": -2.27, "lower_mark_eV": -3.8, "upper_mark_eV": -1.0}}, "states_at_the_fermi_level_per_eV_per_atom": 0.46, "mean_states_per_eV_per_atom_in_ranges_from_the_fermi_level": {"−1.5 to 0 eV": 0.82, "−0.3 to 0 eV": 0.46, "0 to 0.3 eV": 0.46, "0 to 1.5 eV": 0.94}, "shares_at_the_fermi_level_percent": {"Sc 3d": 87, "Sn 5p": 5, "Ga 4p": 2, "the rest": 5}, "states_at_the_fermi_level_per_eV_per_atom_of_its_element": {"Sc 3d": 0.6, "Ga 4s": 0.009, "Ga 4p": 0.087, "Sn 5s": 0.005, "Sn 5p": 0.11}}, "structure": {"cell": {"a": 7.686, "c": 4.057}, "sites": [["Sc", "3f", 0.4045, 0, 0], ["Sc", "3g", 0.7564, 0, 0.5], ["Ga", "1a", 0, 0, 0], ["Sn", "2d", "1/3", "2/3", 0.5]], "relaxed_in": "r²SCAN", "starting_structure": "a calculated one from the Alexandria database"}, "ground_state": {"method": "r²SCAN", "program": "our DFT code", "energy_above_hull_meV_per_atom": 0, "magnetic_order": "ferromagnetic"}, "notes_on_the_results": {"notes": ["Within 1.5 eV of the Fermi level the density of states, per eV and atom and averaged over about 0.1 eV, is highest (1.61) at +1.20 eV. It stays above half of that from +0.33 to +1.38 eV. Within 1.5 eV of the Fermi level it is lowest (0.42) at +0.15 eV."]}, "run_times": {"this_property": ["Our DFT code, r²SCAN single point with density of states (9 atoms, 324 k-points, 1,600-point k-mesh for the density of states, spin-polarised): 58 s on 16 vCPUs (AMD EPYC)."]}}